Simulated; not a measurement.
{"formula": "BiTe", "space_group": "P-3m1", "property": "Seebeck coefficient against doping and temperature", "of": {"carriers": "holes"}, "method": {"name": "Boltzmann equation at a constant relaxation time, on HSE06's bands with spin–orbit coupling, as our own script fitted them to its levels and r²SCAN's", "program": "The DFT code and BoltzTraP2 26.3.1", "known_error": "In our tests on five undoped semimetals at 300 K, it had the wrong sign in two, and missed the measured coefficients by 8 to 79 μV/K, while it gave another, Fe₂VAl, a false gap of about 1 eV. In later tests with the DFT code on ScAs and WSi₂, whose bands overlap by over 1 eV, it had the right signs, and missed their small coefficients by up to 7 μV/K. In our tests on 16 doped crystals with gaps under 1 eV in r²SCAN, it missed 66 measured coefficients by 20 μV/K in the median, and nine in ten by under 70. Our checks add no k-points between the lines that a note describes, so a value can occasionally be off by several times what they show, above all where many bands cross near an edge, as in a supercell."}, "notes": ["Each mass is that of one parabolic band with as many holes and the same conductivity or Seebeck coefficient. Those are of the holes alone, and count the undoped crystal's own among them. The Seebeck mass is null where no such band was found.", "The values without an axis are for grains of all orientations side by side.", "While one sign of carrier conducts, the coefficient depends on how the relaxation time changes with energy, and not on its length. The second set of values has scattering in proportion to the density of states, which in doped crystals missed measurements by more, nearly always falling short, and sometimes had the wrong sign. Among undoped semimetals it had the measured sign in CoSi, NbP, NbAs, TaAs and ScAs, but on r²SCAN's bands not in Fe₂VAl.", "Doping only moves the Fermi level in the static crystal's bands, which is crude at 10²¹ per cm³. Phonon drag and polarons are left out, and whether the crystal can be so doped or so heated isn't calculated."], "caution": "Some of these results are doubtful; see the notes after them.", "values": {"net_doping_per_cm3": [1e+18, 1e+19, 1e+20, 1e+21], "seebeck_coefficient_microvolt_per_K": {"300 K": [42, 51, 63, -1], "600 K": [6, 12, 47, 13], "900 K": [-33, -30, 1, 30]}, "seebeck_coefficient_with_scattering_by_density_of_states_microvolt_per_K": {"300 K": [18, 21, 8, 2], "600 K": [-19, -17, -5, 4], "900 K": [-36, -35, -25, 1]}, "seebeck_coefficient_by_axis_microvolt_per_K": {"a": {"300 K": [47, 55, 63, -3], "600 K": [11, 17, 49, 11], "900 K": [-24, -21, 8, 27]}, "c": {"300 K": [-16, -9, 58, null], "600 K": [-63, -57, 3, null], "900 K": [-134, -130, -88, null]}}, "conductivity_over_relaxation_time_1e18_per_ohm_m_s": {"300 K": [7.2, 7.5, 13, 22], "600 K": [11, 11, 13, 23], "900 K": [15, 15, 15, 23]}, "conductivity_over_relaxation_time_by_axis_1e18_per_ohm_m_s": {"a": {"300 K": [10, 11, 18, 31], "600 K": [15, 15, 18, 32], "900 K": [20, 20, 21, 32]}, "c": {"300 K": [1.5, 1.4, 1.7, null], "600 K": [2.3, 2.2, 2.2, null], "900 K": [3.8, 3.8, 3.3, null]}}, "undoped_seebeck_coefficient_microvolt_per_K": {"300 K": 41, "600 K": 5, "900 K": -34}, "undoped_seebeck_coefficient_with_scattering_by_density_of_states_microvolt_per_K": {"300 K": 18, "600 K": -19, "900 K": -36}, "undoped_seebeck_coefficient_by_axis_microvolt_per_K": {"a": {"300 K": 45, "600 K": 11, "900 K": -24}, "c": {"300 K": -17, "600 K": -64, "900 K": -134}}, "undoped_conductivity_over_relaxation_time_1e18_per_ohm_m_s": {"300 K": 7.2, "600 K": 11, "900 K": 15}, "undoped_conductivity_over_relaxation_time_by_axis_1e18_per_ohm_m_s": {"a": {"300 K": 10, "600 K": 15, "900 K": 20}, "c": {"300 K": 1.5, "600 K": 2.3, "900 K": 3.8}}, "undoped_carriers_of_each_sign_per_cm3": {"300 K": 2.6e+19, "600 K": 6.4e+19, "900 K": 1.1e+20}, "fermi_level_below_the_valence_band_top_eV": {"300 K": [0.03, 0.04, 0.09, 0.33], "600 K": [0.02, 0.03, 0.07, 0.33], "900 K": [0.02, 0.02, 0.06, 0.33]}, "conductivity_mass_in_electron_masses": {"300 K": [0.16, 0.16, 0.24, 1.3], "600 K": [0.31, 0.31, 0.37, 1.2], "900 K": [0.47, 0.47, 0.52, 1.2]}, "seebeck_mass_in_electron_masses": {"300 K": [0.56, 0.56, 0.58, null], "600 K": [0.59, 0.59, 0.57, 0.23], "900 K": [0.57, 0.57, 0.55, 0.39]}, "highest_power_factor_over_relaxation_time_1e10_W_per_m_K2_s": {"300 K": 5.1, "600 K": 4.1, "900 K": 2.3}, "doping_at_that_power_factor_per_cm3": {"300 K": 9e+19, "600 K": 2e+20, "900 K": 5e+20}, "seebeck_coefficient_at_that_power_factor_microvolt_per_K": {"300 K": 66, "600 K": 52, "900 K": 35}, "overlap_of_these_bands_eV": 0.06}, "structure": {"cell": {"a": 4.422, "c": 24.746}, "sites": [["Bi", "2c", 0, 0, 0.1277], ["Bi", "2d", "1/3", "2/3", 0.2911], ["Bi", "2d", "1/3", "2/3", 0.5335], ["Te", "2c", 0, 0, 0.3604], ["Te", "2d", "1/3", "2/3", 0.0593], ["Te", "2d", "1/3", "2/3", 0.7902]], "relaxed_in": "r²SCAN+rVV10", "starting_structure": "a measured one from the Crystallography Open Database"}, "ground_state": {"method": "r²SCAN+rVV10", "program": "dft", "energy_above_hull_meV_per_atom": null, "magnetic_order": "none"}, "notes_on_the_results": {"notes": ["The bands are r²SCAN's, corrected by a fit to HSE06's own levels at 46 k-points. Near the edges the fit misses a point that is left out of it by about 9 meV, on average.", "The bands have an overlap of 0.06 eV, against an overlap of 0.06 eV in r²SCAN with spin–orbit coupling. A narrow gap or an overlap can change much with the method, and these results with it. HSE06 was made self-consistent on a thin k-mesh, which can widen a narrow gap by about 0.05 eV.", "The sums count the calculated bands' states within 1.2 eV of the band edges, with BoltzTraP2's limit on the Fermi function's argument (fd._FD_XMAX) set to 60. For the second set, our script finds the mean squared velocity at each energy in bins of 0.005 meV, on up to eight randomly shifted k-meshes.", "BoltzTraP2 interpolated the bands from 1,451 k-points that symmetry leaves distinct, and misses further points near the edges by about 1 meV. The crystal's lattice planes lie up to 24.7 Å apart, so each k-point near a band edge was put on a line of 16 across the zone, at right angles to those planes. As a check, the sums were repeated with lines of half as many, and with a Fourier series that is smoother from one line to the next, and on a coarser mesh of the interpolated bands, each time with other random shifts. That changes the given tables of Seebeck coefficients and conductivities by 5% or less, with a coefficient's size taken as at least 86 μV/K and at most 500. Any that it changes by over 5%, or doesn't give, is null, as is an axis's coefficient wherever its conductivity is. So is any mass or power factor that rests on one, or itself changes by over 10%, or whose best doping isn't settled.", "If the real crystal has a gap, even HSE06 may leave it too narrow or closed, since the structure was relaxed without one, which can move the bonds that set it.", "The undoped crystal's own electrons and holes change the coefficient by 10 μV/K or more up to 10²⁰ per cm³ at 300 K, up to 10²⁰ at 600 K and up to 10²⁰ at 900 K, and the second set's often at heavier doping and lower temperature too. Those values, of which some even have their sign reversed, hang on the overlap, and on giving electrons and holes the same relaxation time.", "The undoped values hang on the overlap, and the coefficient above all on the assumption that electrons and holes have the same relaxation time. At 600 K the two sets disagree even in its sign, so the bands alone don't settle it.", "The highest power factor is sought among the dopings of 10¹⁷ to 10²¹ per cm³ that give the coefficient the carriers' own sign, and leave the Fermi level within 0.5 eV of the overlap. At 300, 600 and 900 K its coefficient is under 100 μV/K in size, so the carriers' own conduction of heat would leave a poor thermoelectric.", "The remaining notes are on the crystal's structure and ground state.", "The ground state's bands, in r²SCAN+rVV10, touch or overlap only slightly, and that functional can close a real gap.", "Spin–orbit coupling takes the ground state's density of states at the Fermi level from 0.02 to 0.07 per eV per atom."]}, "run_times": {"this_property": ["r²SCAN single point, 2 runs (12 atoms): 7 s (25 k-points) and 16 s (144 k-points) on 4 vCPUs (AMD EPYC).", "r²SCAN single point with band energies, 2 runs (12 atoms, 98 k-points): 10 s (bands at 39 k-points) and 37 s (bands at 232 k-points) on 16 vCPUs (AMD EPYC).", "r²SCAN single point with band energies, 2 runs (12 atoms, 98 k-points): 15 s (bands at 15 k-points) and 16 s (bands at 22 k-points) on 4 vCPUs (AMD EPYC).", "r²SCAN+SOC single point with band energies, 25 runs (12 atoms, 98 k-points): from 17 s (bands at 1 k-point) to 5.7 min (bands at 78 k-points) on 16 vCPUs, summing to 47 min.", "Gaussian-process model of a hybrid's correction to the bands, 4 runs: 1 to 2 s each on 4 vCPUs (AMD EPYC), summing to 6 s.", "HSE06+SOC single point with band energies, 7 runs (12 atoms, 16 k-points, bands at 6 k-points, light settings): 1.7 to 2.0 min each on 32 vCPUs (AMD EPYC), summing to 13 min.", "BoltzTraP2, band interpolation and Boltzmann transport, 4 runs (12 atoms, 12 bands): from 35 s (731 irreducible k-points) to 1.8 min (1,451 irreducible k-points) on 4 vCPUs (AMD EPYC), summing to 5.2 min.", "Together these used 20 vCPU-hours."]}}